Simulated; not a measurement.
{"material": "amorphous Si₅₅Mg₄₅ oxynitride with 10% N", "family": "silicate glasses and oxynitrides", "design": {"base": "Si", "second": "Mg", "second_percent": 45, "third": null, "third_percent": 0, "fourth": null, "fourth_percent": 0, "nitrogen": 10}, "nominal_atomic_percent": {"Mg": 18.17, "N": 5.96, "O": 53.65, "Si": 22.21}, "method": "The learned potential PET-MAD-S 1.6 cooled 6 melts of about 99 atoms (starting temperature 3500 to 4200 K) at 78 to 92 K/ps, with its pressure corrected to DFT's, to 45% of their starting temperature, and then to 300 K in a few ps. r²SCAN+rVV10 then relaxed each glass's atoms and volume at 0 K. Springs kept the hot anions from pairing. So fast a quench leaves more disorder than a real glass has, and the composition may really crystallise or unmix. VASP then calculated the cells in r²SCAN+rVV10 at one k-point, without spin. A cell counts as relaxed if no force is over 0.15 eV/Å. A learned potential proposes how the ions follow a strain or a field, and directions in which it slides are pinned. That can leave one cell's modulus a fifth too high. The moduli are Voigt's averages, an upper bound. Neighbours are counted within 1.32 times the cation's usual distance to its three nearest anions, and their means are over the cations. The mean bond length averages each kind of bond's median. The formation energy is from the elements' crystals and molecules, whose runs had their own cutoff and k-meshes, with no correction. The electrons' responses are plain r²SCAN's. The spectrum is of independent electrons on a finer mesh, with the empty bands raised by HSE06's shift. Tauc's line is fitted where α is 30,000 to 200,000 per cm, and no gap is given where it ends well below the cells' lowest transitions. The index is at 633 nm, from ε∞ in a finite field, with that spectrum's dispersion.", "check_against_measurements": {"summary": "Against measurements on dense films and bulk glasses of oxides and oxynitrides, this method's mean error, and its root-mean-square error in a change, were: density 1% low and 5% (45 cases); Young's modulus 18% low and 21% (29 cases); index 1% high and 3% (34 cases); dielectric constant κ 3% low and 37% (76 cases); Tauc gap 13% low and 23% (31 cases, and 1 with no value). Over amorphous materials of all sorts, they were 1% high and 2% for 50 bond lengths, and 1% high and 13% for 53 coordination numbers. No formation energy or thermal conductivity was compared.", "properties": {"density": {"bar": "met", "least_change_taken_as_resolved": "12%"}, "Young's modulus": {"bar": "missed, with an error in a change of 21% (23% among films), against a bar of 11% and 64% for predicting no change", "least_change_taken_as_resolved": "26%"}, "refractive index": {"bar": "missed, with an error in a change of 4.1% among films, against a bar of 3.5% and 19% for predicting no change", "least_change_taken_as_resolved": "7%"}, "dielectric constant κ": {"bar": "missed, with an error in a change of 37% (45% among films), against a bar of 15% and 90% for predicting no change", "least_change_taken_as_resolved": "45%"}, "Tauc gap": {"bar": "missed, with an error in a change of 23%, against a bar of 9% and 39% for predicting no change", "least_change_taken_as_resolved": "26%"}, "mean bond length": {"bar": "missed, with an error in a change of 2.7% among films, against a bar of 2% and 22% for predicting no change", "least_change_taken_as_resolved": "4%"}, "mean coordination number": {"bar": "missed, with an error in a change of 13% (15% among films), against a bar of 10% and 69% for predicting no change", "least_change_taken_as_resolved": "17%"}}}, "density_g_per_cm3": {"mean": 2.736, "standard_error": 0.034, "cells": 6}, "youngs_modulus_gpa": {"mean": 105.635, "standard_error": 3.779, "cells": 6}, "refractive_index": {"mean": 1.612, "standard_error": 0.008, "cells": 4}, "static_dielectric_constant": {"mean": 6.958, "standard_error": 0.194, "cells": 4}, "tauc_gap_ev": {"mean": 5.569, "standard_error": 0.054, "cells": 4}, "mean_coordination": {"mean": 4.346, "standard_error": 0.02, "cells": 6}, "mean_bond_length_angstrom": {"mean": 1.837, "standard_error": 0.003, "cells": 6}, "formation_energy_ev_per_atom": {"mean": -2.781, "standard_error": 0.004, "cells": 6}, "reuss_lower_bound_on_youngs_modulus_gpa": 100.09, "neighbours": {"Mg": {"N": {"number": 0.407, "median_distance_angstrom": 2.13}, "O": {"number": 4.333, "median_distance_angstrom": 2.028}}, "N": {"Mg": {"number": 1.222, "median_distance_angstrom": 2.13}, "Si": {"number": 2.25, "median_distance_angstrom": 1.703}}, "O": {"Mg": {"number": 1.472, "median_distance_angstrom": 2.028}, "Si": {"number": 1.415, "median_distance_angstrom": 1.634}}, "Si": {"N": {"number": 0.614, "median_distance_angstrom": 1.703}, "O": {"number": 3.409, "median_distance_angstrom": 1.634}}}, "spectrum": {"note": "Near and below the gap it includes the defect states that so fast a quench leaves.", "photon_energy_ev": [4.6, 5.1, 5.6, 6.1, 6.6, 7.1, 7.6, 8.1, 8.6], "epsilon_2": [0.0, 0.015, 0.037, 0.082, 0.19, 0.358, 0.528, 0.757, 0.998]}, "notes_on_the_results": {"remarks": ["HSE06's highest filled and lowest empty levels at Γ, which may be a defect's, lie 4.87, 4.93, 4.18, 4.26 eV apart in the cells. It puts the six levels on each side of the gap 1.04 eV further apart, on average, than r²SCAN does.", "Tauc's line is fitted to the cells' mean r²SCAN spectrum of independent electrons, raised by that much, where α is 30,000 to 200,000 cm⁻¹. α first reaches 10,000 cm⁻¹ at 5.90 eV and 100,000 cm⁻¹ at 7.55 eV.", "The cells' own indices are 1.619, 1.590, 1.611, 1.629, and those cells' mean density is 2.706 g/cm³."]}, "run_times": ["melt and quench on the learned potential PET-MAD-S 1.6 (with VASP's single points, to correct its pressure), 6 runs (99 atoms): 2,606 to 4,234 s each on 4 vCPUs (Intel Xeon).", "r²SCAN+rVV10 relaxation in VASP, 6 runs (99 atoms): 233 to 387 s each on 16 vCPUs (AMD EPYC, Intel Xeon).", "r²SCAN response to a field in VASP, 4 runs (99 atoms): 833 to 1,129 s each on 16 vCPUs (AMD EPYC).", "r²SCAN+rVV10 force constants in VASP, 4 runs (99 atoms): 323 to 405 s each on 16 vCPUs (AMD EPYC, Intel Xeon).", "r²SCAN+rVV10 elastic constants in VASP, 6 runs (99 atoms): 532 to 994 s each on 16 vCPUs (AMD EPYC, Intel Xeon).", "HSE06 levels in VASP, 4 runs (99 atoms): 125 to 152 s each on 16 vCPUs (AMD EPYC, Intel Xeon).", "r²SCAN optical spectrum in VASP, 4 runs (99 atoms): 346 to 646 s each on 16 vCPUs (AMD EPYC, Intel Xeon)."]}